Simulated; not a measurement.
{"formula": "C2H7GdO8S", "space_group": "P-1", "property": "surface energy and band edges", "of": {"face": "(0 0 1)", "termination": "H, with H at 0.46 Å beneath it as cut"}, "method": {"name": "r²SCAN+rVV10 on a slab, with HSE06 for the band edges that are marked so", "program": "dft", "known_error": "Magnets with a gap are untested, and on ten faces of other crystals ionisation energies were on average 0.8 eV too low in r²SCAN and 0.4 eV off in HSE06, and up to 1.7 and 1.1 too low."}, "notes": ["The slab was started in the crystal's magnetic order, and no other was tried at the face.", "The band edges are the crystal's own, and leave out the face's states in the gap.", "Layers, chains or molecules can stay where the learned potential left them, with forces under the limit, so the outer atoms' moves are unsure.", "The moments are sizes, for each element's outermost atoms, however deep those lie. Each is within a sphere whose radius is about 0.4 of its atom's shortest bond, so a change in that bond at the face changes the value by that alone.", "The cut isn't flat, but goes round some atoms.", "The cut breaks only hydrogen bonds, 9.2 H···O (1.72 to 1.94 Å) per nm², for the two new faces together.", "The slab's atoms weren't shaken in DFT, so any distortion that orders the orbitals at the face may have been missed. In our tests with a U on six faces whose ions have a choice of orbitals, shaking lowered two surface energies, by 12 and 23%.", "The slab is bare and stoichiometric. A learned potential (PET-OMat, with Tb for Gd) chose its cut and starting positions, from which r²SCAN+rVV10 relaxed it, with its middle held. A reconstruction may have been missed.", "The remaining notes are on the crystal's structure and ground state.", "The gap in r²SCAN+rVV10 is typically 20 to 30% too narrow, by our tests.", "r²SCAN+rVV10 can choose the wrong magnetic order, or give one to a crystal that really has none."], "caution": "Some of these results are doubtful; see the notes after them.", "structure": {"cell": {"a": 6.693, "b": 6.812, "c": 8.557, "alpha": 111.68, "beta": 89.84, "gamma": 107.18}, "sites": [["Gd", "2i", 0.1185, 0.3524, 0.1323], ["H", "2i", 0.0724, 0.9794, 0.7109], ["H", "2i", 0.1155, 0.2038, 0.4268], ["H", "2i", 0.1759, 0.6812, 0.5069], ["H", "2i", 0.4036, 0.6842, 0.4486], ["H", "2i", 0.485, 0.1864, 0.2804], ["H", "2i", 0.4139, 1.0285, 0.8381], ["H", "2i", 0.4531, 0.9486, 0.3354], ["C", "2i", 0.2614, 0.8852, 0.1147], ["C", "2i", 0.4574, 0.0085, 0.2336], ["O", "2i", 0.0032, 0.1811, 0.3411], ["O", "2i", 0.1624, 0.5278, 0.7368], ["O", "2i", 0.1722, 0.6804, 0.0809], ["O", "2i", 0.1811, 0.9801, 0.0401], ["O", "2i", 0.21, 0.2594, 0.8457], ["O", "2i", 0.2524, 0.6254, 0.4119], ["O", "2i", 0.3166, 0.2498, 0.5743], ["O", "2i", 0.4885, 0.4487, 0.1681], ["S", "2i", 0.3005, 0.3986, 0.7473]], "relaxed_in": "r²SCAN+rVV10", "starting_structure": "a measured one from the Crystallography Open Database", "slab": {"atoms": 114, "thickness_A": 23.7, "surface_cell": {"a": 6.69, "b": 6.81, "gamma": 107.2}}}, "values": {"surface_energy_J_per_m2": 0.26, "cleavage_energy_meV_per_A2": 32.1, "ionisation_energy_eV": 7.02, "electron_affinity_eV": 2.26, "ionisation_energy_hse06_eV": 7.88, "electron_affinity_hse06_eV": 1.11, "gap_at_face_eV": 4.63, "filled_surface_states_above_valence_top_eV": 0.12, "tensile_surface_stress_averaged_over_directions_N_per_m": 0.3, "outer_atoms_move_out_from_slab_middle_A": {"H": -0.29}, "moment_within_spheres_of_topmost_atoms_μB": {"Gd": 6.89}, "their_moment_within_spheres_in_the_crystal_μB": {"Gd": 6.89}}, "ground_state": {"method": "r²SCAN+rVV10", "program": "dft", "energy_above_hull_meV_per_atom": 31, "magnetic_order": "ferromagnetic", "kind_of_order_is_decided_in_this_method": false}, "notes_on_the_results": {"notes": ["Relaxing moves H atoms by up to 1.4 Å, so the values are of a face that has rearranged, and may no longer end as it was cut.", "The remaining notes are on the crystal's structure and ground state.", "The magnetic order is undecided, since the lowest states are too close to rank with confidence."]}, "run_times": {"this_property": ["The learned potential PET-OMat, first guess at the structure, which DFT may not use (38 atoms): 14 s on 4 vCPUs (AMD EPYC).", "The learned potential PET-OMat, screening and relaxations of candidate slabs, 4 runs: from 2.7 min (at most 96 atoms, 1 face) to 17 min (at most 200 atoms, 9 faces) on 16 vCPUs (AMD EPYC), summing to 30 min.", "r²SCAN+rVV10 relaxation in a fixed cell, 8 runs (spin-polarised, cell with vacuum): from 59 s (76 atoms, 6 k-points, 9 steps) to 2.8 min (76 atoms, 6 k-points, 20 steps) on 16 vCPUs (AMD EPYC), summing to 14 min.", "r²SCAN+rVV10 single point, 15 runs (spin-polarised): from 16 s (38 atoms, 36 k-points) to 65 s (114 atoms, 9 k-points, cell with vacuum) on 16 vCPUs, summing to 9.4 min.", "r²SCAN+rVV10 single point with band energies, 6 runs (spin-polarised): from 10 s (38 atoms, 3×3×3 k-mesh, bands at 1 k-point) to 2.8 min (114 atoms, 9 k-points, bands at 20 k-points, cell with vacuum) on 16 vCPUs (AMD EPYC), summing to 8.9 min.", "HSE06 single point with band energies (38 atoms, 18 k-points, bands at 4 k-points, spin-polarised): 62 s on 16 vCPUs (AMD EPYC).", "HSE06 single point, 4 runs (76 atoms, 4 k-points, spin-polarised, cell with vacuum): 1.8 to 2.2 min each on 16 vCPUs (AMD EPYC), summing to 8.2 min.", "Together these used 19 vCPU-hours.", "These runs were for 4 cuts of its faces together."]}}